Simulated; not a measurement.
{"conductor": "NbAs (TaAs type)", "space_group": "I4_1md (109)", "shape": "a free-standing (112) film whose faces are the two unlike sides of one cut, with the upper ending in Nb", "atoms_in_the_bare_cut's_repeat": "Nb10As10", "cover_on_the_upper_face": "H", "nominal_thickness_nm_at_r²SCAN's_lattice": 1.13, "series": ["The (112) films of NbAs (TaAs type) whose faces are the two unlike sides of one cut, with the upper ending in Nb, with H on the upper face", "Covers on the 1.13 nm (112) film of NbAs (TaAs type) whose faces are the two unlike sides of one cut, with the upper ending in Nb"], "about": "The ballistic conductance counts the channels that are open along the current, with the atoms at rest. It's the most that this perfect periodic structure could pass, with ideal contacts, and isn't a resistivity: a real line conducts far less once it's longer than a mean free path, and roughness can scatter its surface's states most.", "method": "Plane-wave PAW DFT in VASP, in r²SCAN, PBEsol, RPBE and PBEsol+SOC, at 450 eV, with the datasets H, As and Nb_pv, about 13 Å of vacuum and no dipole correction. The structure is r²SCAN's, and in PBEsol and RPBE it's scaled evenly to that method's own bulk volume, without being relaxed again. PBEsol+SOC adds spin–orbit coupling to PBEsol's converged potential, without further self-consistency. The self-consistent run, which gives the work function, has a Gaussian smearing of 0.06 eV, and k-points that span 60 Å or more. In its fixed potential we took the bands and their slopes at 216 k-points in r²SCAN. Our own script then continued each level linearly across its cell of that mesh, found the chemical potential at 300 K, and averaged the number of open channels over the electrons' energies. The bulk's values are calculated likewise, along the same direction, with our tests' finer mesh and shorter step, which may still leave them a few per cent too high. The nominal thickness is that of a layer that holds the conductor's atoms at the bulk's mean volume for an atom. The adsorption energy is over the bare film and half of a molecule of H2, at 0 K and with no zero-point energy, so a negative one binds. 1 fΩ m² is 10⁻¹⁵ Ω m², and one quantum is 77.5 µS.", "structure_found_by": "It's a flat cut through the crystal. It keeps r²SCAN's bulk lattice along its plane, in the shortest repeat. PBEsol relaxed all its atoms, both as cut and from a shaken start with no symmetry. The shaken one ended no lower, to within 7 meV, so r²SCAN then relaxed the other. Longer repeats and other packings weren't searched, so it needn't be the lowest form, and a real film might reconstruct or break up. One H atom in each repeat was then set on the upper face at 6 places in turn, and the whole film was shaken and relaxed in PBEsol. Those ended up to 0.97 eV apart, and r²SCAN relaxed the lowest, in any symmetry that it nearly had and that cost it no energy. Other coverages, other orders and starts beneath the face weren't tried. The cover has one atom in each repeat of the bare film, or 3.2 per nm². It's perfectly ordered, so it changes the bands but scatters nothing. Its atoms lie 4.9 Å apart, in rows that are 6.4 Å apart and run at 0° to [1-10] and 90° to [11-1]. r²SCAN's relaxation has 0.1 eV of smearing, and k-points that span 40 Å or more. With those it also tried a start with parallel moments and one with mixed signs. The cell is 0.057 eV lower with moments, so it was relaxed again with them, and the other methods start from those. Each method's final run also started from larger moments, whose state is taken, with no further relaxation, if it's over 3 meV lower. Another magnetic order may be lower still. The bare film, with which it's compared, is magnetic.", "tests": "Our sums gave free electrons' exact conductance within 1% in one, two and three dimensions, but they can miscount at a node or a small gap, usually upwards, unless the mesh there is very fine. Several metals' bulk conductances are within about 1% of those that a second code, our DFT code, gave by another method, and CoSi's and CuAl2's within 3%. A finer mesh moved most tested bulks' by at most about 1%. In seven films, of Cu, Ru, Mo, NiAl, MoP, CoSi and NbAs, a cutoff of 600 eV, 5 Å more vacuum, denser k-points or a finer mesh for the bands moved r²SCAN's conductance by at most 1.1%, its excess energy by 0.4% and its work function by 0.03 eV (0.7%). ", "lab_check": "The conductance hasn't been checked against measurements. The work functions missed our check, on 24 clean faces of ten elements, in films of 1.5 nm or more, against Derry, Kern and Worth's recommended values (as arXiv:1902.07811 quotes them). On average r²SCAN's were 0.28 eV (5.9%) off, PBEsol's 0.20 eV (4.2%) and RPBE's 0.41 eV (8.7%), mostly too low, where our mark was 5%. Their changes between faces were 38 to 43% off, against a mark of 35%, though about 89% had the right sign.", "doubts": ["Some of these results are doubtful; see the notes after them."], "results": {"r²SCAN": {"ballistic_conductance_along": {"[1-10]": {"in_quanta_of_2e2_over_h_per_nm_of_width": 0.715, "per_area_of_the_cross_section_per_fOhm_m2": 0.0489, "the_bulk's_per_fOhm_m2": 0.0521, "over_the_bulk's": 0.939, "over_the_bare_film's": 1.01, "quanta_with_the_chemical_potential_shifted_by_eV": {"-0.2": 1.75, "-0.1": 0.965, "+0.1": 1.71, "+0.2": 2.73}, "percent_in_the_up_spin": 87, "conductivity_over_the_bulk's_if_all_states_had_one_lifetime": 0.261}, "[11-1]": {"in_quanta_of_2e2_over_h_per_nm_of_width": 0.928, "per_area_of_the_cross_section_per_fOhm_m2": 0.0635, "the_bulk's_per_fOhm_m2": 0.0291, "over_the_bulk's": 2.18, "over_the_bare_film's": 0.876, "quanta_with_the_chemical_potential_shifted_by_eV": {"-0.2": 1.63, "-0.1": 1.12, "+0.1": 1.72, "+0.2": 2.69}, "percent_in_the_up_spin": 89, "conductivity_over_the_bulk's_if_all_states_had_one_lifetime": 1.14}}, "density_of_states_at_the_chemical_potential_per_eV_and_atom_of_the_conductor": 0.184, "the_bulk's_density_of_states": 0.0445, "mean_of_the_two_faces'_work_functions_eV": 4.28, "adsorption_energy_eV_per_atom": -0.87, "moments_in_the_atoms'_spheres_muB": {"least": -0.03, "most": 0.74, "sum": 2.38}}, "PBEsol": {"lengths_scaled_by": 0.9915, "ballistic_conductance_along": {"[1-10]": {"in_quanta_of_2e2_over_h_per_nm_of_width": 2.88, "per_area_of_the_cross_section_per_fOhm_m2": 0.199, "the_bulk's_per_fOhm_m2": 0.0565, "over_the_bulk's": 3.52, "over_the_bare_film's": 0.81, "quanta_with_the_chemical_potential_shifted_by_eV": {"-0.2": 1.8, "-0.1": 2.66, "+0.1": 3.35, "+0.2": 2.37}, "conductivity_over_the_bulk's_if_all_states_had_one_lifetime": 1.27}, "[11-1]": {"in_quanta_of_2e2_over_h_per_nm_of_width": 2.82, "per_area_of_the_cross_section_per_fOhm_m2": 0.195, "the_bulk's_per_fOhm_m2": 0.0316, "over_the_bulk's": 6.16, "over_the_bare_film's": 1.0, "quanta_with_the_chemical_potential_shifted_by_eV": {"-0.2": 1.83, "-0.1": 2.71, "+0.1": 3.46, "+0.2": 2.82}, "conductivity_over_the_bulk's_if_all_states_had_one_lifetime": 3.16}}, "density_of_states_at_the_chemical_potential_per_eV_and_atom_of_the_conductor": 0.624, "the_bulk's_density_of_states": 0.0483, "mean_of_the_two_faces'_work_functions_eV": 4.26, "adsorption_energy_eV_per_atom": -1.04, "moments_in_the_atoms'_spheres_muB": "none"}, "RPBE": {"lengths_scaled_by": 1.0074, "ballistic_conductance_along": {"[1-10]": {"in_quanta_of_2e2_over_h_per_nm_of_width": 2.14, "per_area_of_the_cross_section_per_fOhm_m2": 0.145, "the_bulk's_per_fOhm_m2": 0.0556, "over_the_bulk's": 2.61, "over_the_bare_film's": 1.1, "quanta_with_the_chemical_potential_shifted_by_eV": {"-0.2": 1.76, "-0.1": 2.04, "+0.1": 2.13, "+0.2": 2.81}, "percent_in_the_up_spin": 57, "conductivity_over_the_bulk's_if_all_states_had_one_lifetime": 0.681}, "[11-1]": {"in_quanta_of_2e2_over_h_per_nm_of_width": 2.85, "per_area_of_the_cross_section_per_fOhm_m2": 0.194, "the_bulk's_per_fOhm_m2": 0.0312, "over_the_bulk's": 6.21, "over_the_bare_film's": 0.859, "quanta_with_the_chemical_potential_shifted_by_eV": {"-0.2": 1.74, "-0.1": 2.48, "+0.1": 2.24, "+0.2": 2.9}, "percent_in_the_up_spin": 58, "conductivity_over_the_bulk's_if_all_states_had_one_lifetime": 3.25}}, "density_of_states_at_the_chemical_potential_per_eV_and_atom_of_the_conductor": 0.696, "the_bulk's_density_of_states": 0.0529, "mean_of_the_two_faces'_work_functions_eV": 4.08, "adsorption_energy_eV_per_atom": -0.75, "moments_in_the_atoms'_spheres_muB": {"least": -0.02, "most": 0.32, "sum": 0.53}}, "PBEsol+SOC": {"lengths_scaled_by": 0.9915, "ballistic_conductance_along": {"[1-10]": {"in_quanta_of_2e2_over_h_per_nm_of_width": 2.85, "per_area_of_the_cross_section_per_fOhm_m2": 0.197, "the_bulk's_per_fOhm_m2": 0.0474, "over_the_bulk's": 4.15, "quanta_with_the_chemical_potential_shifted_by_eV": {"-0.2": 1.81, "-0.1": 2.63, "+0.1": 3.32, "+0.2": 2.32}, "conductivity_over_the_bulk's_if_all_states_had_one_lifetime": 1.65}, "[11-1]": {"in_quanta_of_2e2_over_h_per_nm_of_width": 2.73, "per_area_of_the_cross_section_per_fOhm_m2": 0.188, "the_bulk's_per_fOhm_m2": 0.0274, "over_the_bulk's": 6.86, "quanta_with_the_chemical_potential_shifted_by_eV": {"-0.2": 1.8, "-0.1": 2.62, "+0.1": 3.18, "+0.2": 2.72}, "conductivity_over_the_bulk's_if_all_states_had_one_lifetime": 3.91}}, "density_of_states_at_the_chemical_potential_per_eV_and_atom_of_the_conductor": 0.629, "the_bulk's_density_of_states": 0.0473}}, "agreement_on_the_conductance_per_area": {"[1-10]": {"range_across_methods_as_percent_of_their_mean": 102, "it_is": "above the bulk's in some methods, and below it in others"}, "[11-1]": {"range_across_methods_as_percent_of_their_mean": 82, "it_is": "above the bulk's in every method"}}, "inside_the_film": {"about": "In r²SCAN. The shares of the conductance along [1-10] weigh each state by its projections on the atoms' spheres, which favour d orbitals.", "layers": 10, "spacings_of_the_top_layers_in_the_bulk_and_here_A": [[0.372, 0.007], [1.893, 2.04], [0.372, 0.454]], "the_cover": {"atoms_per_nm2": 3.2, "height_over_the_conductor's_highest_atom_A": 0.95, "bonds_within_1.25_times_its_shortest_A": {"Nb": [1.94, 1.97]}, "percent_of_the_conductance": 0.1}, "percent_of_the_conductance_by_layer_from_the_top": [["Nb2", 30.4], ["As2", 2.1], ["Nb2", 11.9], ["As2", 1.2], ["Nb2", 9.2], ["As2", 1.2], ["Nb2", 16.4], ["As2", 1.7], ["Nb2", 24.0], ["As2", 1.8]]}, "structure_in_r²SCAN": {"repeat_A": [[4.9062, 0.0, 0.0], [0.0, 6.3826, 0.0]], "currents'_directions": {"[1-10]": [1.0, 0.0, 0.0], "[11-1]": [0.0, -1.0, 0.0]}, "atoms_A": [["As", 3.806, 0.357, 7.294], ["As", 2.361, 3.546, 7.294], ["Nb", 1.325, 5.857, 7.898], ["Nb", -0.062, 2.665, 7.897], ["As", 1.231, 1.34, 9.703], ["As", 0.031, 4.531, 9.7], ["Nb", 3.689, 0.429, 10.007], ["Nb", 2.48, 3.622, 10.006], ["As", 3.689, 2.26, 11.96], ["As", 2.479, 5.452, 11.961], ["Nb", 1.234, 1.348, 12.311], ["Nb", 0.026, 4.546, 12.306], ["As", 1.254, 3.187, 14.166], ["As", 0.01, -0.004, 14.186], ["Nb", 3.68, 2.286, 14.631], ["Nb", 2.485, 5.474, 14.627], ["As", 3.642, 4.068, 16.653], ["As", 2.523, 0.906, 16.686], ["Nb", 1.19, 3.23, 16.666], ["Nb", 0.101, -0.122, 16.686], ["H", 1.169, 4.909, 17.633]], "their_moments_muB": [-0.03, -0.03, 0.73, 0.73, -0.02, -0.02, 0.02, 0.03, 0.0, 0.0, 0.05, 0.04, -0.01, -0.01, 0.02, -0.01, -0.01, -0.02, 0.38, 0.51, -0.01]}, "notes_on_the_results": {"doubts": ["It has moments in r²SCAN, unlike the bulk in these runs. r²SCAN tends to overestimate a metal's moments, so they may be too large or spurious.", "The methods differ by over half on the largest moment, which is part of their spread.", "In r²SCAN the conductance changes by over half within 0.1 eV of the chemical potential, so a small error in the levels would move it much.", "In RPBE a start from larger moments didn't settle or gave no result."]}, "run_times": ["r²SCAN relaxation of a bulk crystal, in VASP, 2 runs (4 atoms): 49 to 277 s each on 16 vCPUs (AMD EPYC).", "r²SCAN bands of a bulk crystal, in VASP (4 atoms): 8,225 s on 32 vCPUs (AMD EPYC).", "PBEsol relaxation of a bulk crystal, in VASP, 2 runs (4 atoms): 22 to 97 s each on 16 vCPUs (AMD EPYC, Intel Xeon).", "PBEsol bands of a bulk crystal, in VASP (4 atoms): 2,937 s on 32 vCPUs (AMD EPYC).", "RPBE relaxation of a bulk crystal, in VASP, 2 runs (4 atoms): 27 to 112 s each on 16 vCPUs (AMD EPYC, Intel Xeon).", "RPBE bands of a bulk crystal, in VASP (4 atoms): 5,113 s on 32 vCPUs (AMD EPYC).", "PBEsol bands with spin–orbit coupling of a bulk crystal, in VASP (4 atoms): 16,429 s on 32 vCPUs (AMD EPYC).", "PBEsol relaxation of a film, in VASP, 9 runs (20 to 21 atoms): 271 to 2,764 s each on 32 vCPUs (AMD EPYC, Intel Xeon).", "r²SCAN relaxation of a film, in VASP, 4 runs (20 to 21 atoms): 1,116 to 13,427 s each on 32 vCPUs (AMD EPYC, Intel Xeon).", "r²SCAN single point of a film, in VASP, 7 runs (20 to 21 atoms): 749 to 5,060 s each on 32 vCPUs (AMD EPYC, Intel Xeon).", "r²SCAN bands of a film, in VASP, 2 runs (20 to 21 atoms): 4,974 to 20,168 s each on 32 vCPUs (AMD EPYC, Intel Xeon).", "r²SCAN single point of a bulk crystal, in VASP (4 atoms): 578 s on 16 vCPUs (AMD EPYC).", "PBEsol bands of a film, in VASP, 2 runs (20 to 21 atoms): 2,350 to 6,445 s each on 32 vCPUs (AMD EPYC).", "PBEsol single point of a film, in VASP, 3 runs (20 to 21 atoms): 750 to 1,602 s each on 32 vCPUs (AMD EPYC, Intel Xeon).", "PBEsol single point of a bulk crystal, in VASP (4 atoms): 184 s on 16 vCPUs (AMD EPYC).", "RPBE bands of a film, in VASP, 2 runs (20 to 21 atoms): 2,431 to 4,261 s each on 32 vCPUs (AMD EPYC, Intel Xeon).", "RPBE single point of a film, in VASP, 3 runs (20 to 21 atoms): 1,081 to 4,015 s each on 32 vCPUs (AMD EPYC).", "RPBE single point of a bulk crystal, in VASP (4 atoms): 265 s on 16 vCPUs (AMD EPYC).", "PBEsol relaxation of a film, in VASP, which ended unfinished, 3 runs (21 atoms): 2,702 to 3,261 s each on 32 vCPUs (AMD EPYC, Intel Xeon).", "r²SCAN relaxation of a molecule, in VASP, 2 runs (2 atoms): 26 to 31 s each on 16 vCPUs (AMD EPYC).", "r²SCAN single point of a molecule, in VASP (2 atoms): 12 s on 16 vCPUs (AMD EPYC).", "PBEsol relaxation of a molecule, in VASP, 2 runs (2 atoms): 6 to 11 s each on 16 vCPUs (AMD EPYC, Intel Xeon).", "PBEsol single point of a molecule, in VASP (2 atoms): 7 s on 16 vCPUs (AMD EPYC).", "RPBE relaxation of a molecule, in VASP, 2 runs (2 atoms): 6 to 25 s each on 16 vCPUs (AMD EPYC).", "RPBE single point of a molecule, in VASP (2 atoms): 8 s on 16 vCPUs (AMD EPYC).", "PBEsol bands with spin–orbit coupling of a film, in VASP (21 atoms): 12,133 s on 32 vCPUs (Intel Xeon)."]}